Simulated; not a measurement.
{"formula": "SnB2O3F2", "space_group": "P31m", "property": "point defect", "of": {"defect": "O vacancy"}, "method": {"name": "r²SCAN+rVV10 supercell at one k-point, searched from several starting structures in PBEsol, corrected for its size, and set against HSE06's band edges", "program": "VASP 6.6.1, with our DFT code for the band edges and the permittivity, and pydefect 0.10.1 for the correction", "known_error": "Seven anion vacancies' levels were 0.6 eV from measured ones on average; formation energies were 0.5 eV off for Schottky and Frenkel pairs, nearly all in halides, and a like calculation of neutral oxygen vacancies was 0.8 eV off."}, "notes": ["Charges from +2 to −4 were calculated, in a supercell of 96 atoms whose images lie 10.1 Å apart. There, at one mean-value k-point, away from Γ, VASP relaxed 22 defect structures with PBEsol, and then, with r²SCAN+rVV10, the best at each charge that the defect held. A relaxation stops, often at its first step in the second functional, once it is predicted to gain under 4 meV more in the first or 8 meV in the second, and that gain is counted. One that runs out of steps may have up to 50 meV left. The size correction (after Kumagai and Oba) uses a static permittivity of 8.9 to 12.7 by axis.", "The remaining notes are on the crystal's structure and ground state.", "The gap in r²SCAN+rVV10 is typically 20 to 30% too narrow, by our tests."], "caution": "Some of these results are doubtful; see the notes after them.", "values": {"host_band_gap_eV": 5.8, "stable_charges": [2, 0, -2], "further_charges_may_be_stable": true, "transition_levels": [{"charges": "+2/0", "above_valence_band_eV": 2.71, "below_conduction_band_eV": 3.09}, {"charges": "0/-2", "above_valence_band_eV": 4.57, "below_conduction_band_eV": 1.23}], "formation_energy_with_fermi_level_at_valence_band_top_eV": {"+2": -2.39, "+1": 0.53, "0": 3.04, "-1": 7.88, "-2": 12.18}, "formation_energy_with_fermi_level_in_mid_gap_eV": 3.04, "growth_for_these_energies": {"favours_the_defect": "most", "chemical_potentials_from_elements_at_0_K_eV": {"O": -3.76}, "in_equilibrium_with": ["elemental Sn", "solid BOF from our own calculations"]}, "opposite_growth": {"chemical_potentials_from_elements_at_0_K_eV": {"O": -2.1}, "in_equilibrium_with": ["solid BOF from our own calculations", "solid SnO₂ from the Materials Project"], "adds_to_formation_energy_eV": 1.66}, "capture_of_a_carrier": {"charge_before": 1, "captures": "hole", "zero_phonon_line_eV": 2.92, "relaxation_energy_eV": 1.73, "mean_phonon_energy_meV": 70, "huang_rhys_factor": null, "classical_barrier_to_nonradiative_capture_eV": 0.21, "emission_peak_if_radiative_eV": 1.19, "emission_width_at_300_K_eV": 0.88}}, "structure": {"cell": {"a": 4.497, "c": 4.67}, "sites": [["Sn", "1a", 0, 0, 0], ["B", "2b", "1/3", "2/3", 0.4104], ["O", "3c", 0.3924, 0, 0.3059], ["F", "2b", "1/3", "2/3", 0.7148]], "relaxed_in": "r²SCAN+rVV10", "starting_structure": "a calculated one from the Open Quantum Materials Database"}, "ground_state": {"method": "r²SCAN+rVV10", "program": "our DFT code", "energy_above_hull_meV_per_atom": 0, "magnetic_order": "none"}, "notes_on_the_results": {"notes": ["Aligned by the mean electrostatic potential, HSE06's valence-band top lies 0.50 eV below r²SCAN+rVV10's, and its conduction-band bottom 0.32 eV above r²SCAN+rVV10's, whose gap is 4.99 eV with the supercell's settings. These values leave out spin–orbit coupling, which narrows the ground state's gap by 0.05 eV. Unless it is said below, a deep level stays put while those edges move, so its depth changes by that edge's shift.", "The level (+2/0) takes more than one electron at once (negative U), and there the charge +1 lies 0.21 eV higher. The level (0/−2) takes more than one electron at once (negative U), and there the charge −1 lies 0.27 eV higher.", "At a charge of +2, its 2 nearest B (at first 1.47 Å away) move about 0.45 Å outwards. At a charge of 0, its 2 nearest B (at first 1.47 Å away) move about 0.15 Å inwards. At a charge of −2, its 2 nearest B (at first 1.47 Å away) move about 0.15 Å outwards. At a charge of −4, one Sn atom nearby moves 1.5 Å towards the site, and then has 4 O at 2.51 to 2.78 Å, 4 B at 2.60 to 3.05 Å and 1 Sn at 2.97 Å.", "At a charge of +1 the defect can capture a hole from the valence-band top, which frees 2.92 eV. The atoms then move, by 7.6 amu^½ Å in mass-weighted distance, and give 1.73 eV to phonons, so the emission peaks at 1.19 eV. Of that relaxation, 0.46 eV is the correction for the cell's size, mostly for the ions' polarisation beyond it. The motion and its forces are only those within the cell. By the forces that set off that motion, the phonons' mean energy is 70 meV, and so the Huang–Rhys factor is 25. That makes the band 0.82 eV wide at half its height in the cold, and 0.88 eV at 300 K. The two states' parabolas cross 0.21 eV up, which is the classical barrier to capture without light. Any error in HSE06's gap passes into these energies. This capture is at the level (+2/+1), 2.92 eV above the valence-band top and 2.88 eV below the conduction-band bottom. That isn't among the levels above, since the state at a charge of +1 misses being stable by 0.21 eV where it comes nearest. In that state, with one unpaired electron and 48% of the atoms' spin on one Sn, its 2 nearest B (at first 1.47 Å away) move about 0.3 Å outwards. Stiff modes rule the phonons' mean energy, and far softer ones the atoms' motion, so that Huang–Rhys factor can't be trusted. The hole is taken from its band's edge, though by this method it first traps itself in this crystal, by 0.83 eV, which would lower the zero-phonon line by as much. In our tests in GaN, this method's emission peaks were 0.15 to 0.9 eV too low.", "At a charge of −4 the defect has more electrons than its kind usually holds. The extra electrons may be trapped on the host's atoms beside it, and no run shows whether they would be lower if trapped far away.", "At a charge of −4, but for the move of the conduction-band bottom to HSE06's, electrons are bound hardly more deeply than in the perfect crystal, if at all, and may lie on the host. So that charge isn't counted. With the Fermi level at the valence-band top, F on O's site and a distant vacancy of F together cost 1.2 eV less, so there this vacancy may turn into such a pair. Whether a charge more negative than −2 is stable isn't known, since that turns on an energy that this method can't give.", "These numbers aren't settled, and are only for information. With the Fermi level at the valence-band top, the formation energy came out at 17.26 eV at a charge of −3 and 22.13 eV at −4. Counted from the valence-band top, the runs put the level (−2/−4) at 4.97 eV.", "F₂ and O₂ are taken as no richer than at 1000 K and 1 bar, and all else is at 0 K. With the Fermi level less than 1.19 eV above the valence-band top its energy is below zero, so it would form until it had pushed the Fermi level back.", "Only the nearest neighbours are listed, so longer bonds may be left out. HSE06 often makes so wide a gap too narrow, by a few tenths of an eV or, in the widest, by over 2 eV, so levels may lie further from one edge or both than is given, and one just inside the true gap may be missed. The edges' error also passes into the formation energies of charged states, and of those with a shallow or localised carrier."]}, "run_times": {"this_property": ["Our DFT code, r²SCAN single point (8 atoms, 5×5×5 k-mesh): 3 s on 4 vCPUs (Intel Xeon 6975P-C).", "Our DFT code, r²SCAN single point (8 atoms, 648 k-points): 11 s on 4 vCPUs (Intel Xeon).", "Our DFT code, r²SCAN single point with band energies, 3 runs (8 atoms): from 6 s (5×5×5 k-mesh, bands at 24 k-points) to 11 s (5×5×5 k-mesh, bands at 108 k-points) on 4 vCPUs (Intel Xeon), summing to 24 s.", "Our DFT code, HSE06 single point with band energies (8 atoms, 81 k-points, bands at 3 k-points): 16 s on 16 vCPUs (Intel Xeon).", "Our DFT code, r²SCAN DFPT Γ-point phonons, permittivity and Born charges with their ground state (8 atoms, 5×5×5 k-mesh, further k-points of its own for the field's response): 33 s on 4 vCPUs (Intel Xeon).", "pydefect, finite-size charge corrections, 25 runs: 2 to 4 s each on 4 vCPUs, summing to 67 s.", "Its runs, timed or not, include those on the perfect crystal, and any on an element, but not those behind its hull of competing phases."]}}